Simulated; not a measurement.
{"formula": "Sn2Nb2O7", "space_group": "C2/m", "property": "shifts of the vibrations at Γ with pressure", "method": {"name": "harmonic modes at Γ, from force constants by perturbation theory in r²SCAN, in cells with 2% less and more volume, with the shape and atoms relaxed", "program": "The DFT code, with our own scripts for the modes and their slopes", "known_error": "In our tests on 14 insulators without moments, half of 62 measured slopes, all under 10 cm⁻¹ per GPa, were met within 0.4, and nine in ten within 1.1."}, "notes": ["A Grüneisen parameter is −d ln ν/d ln V, and a slope is that times the frequency over the bulk modulus, both at zero pressure and 0 K.", "Under 50 cm⁻¹ neither a Grüneisen parameter nor a slope counts as a value, since a small error in the forces can change them much.", "In our tests, two codes' Grüneisen parameters differed by up to 0.15 for lines above 170 cm⁻¹, and mostly by up to 0.4 for those from 90 to 150, and none under 90 was compared. For a line near 90 cm⁻¹ that pressure softens fast, they were −5.9 and −4.4.", "Polar modes are taken at their transverse frequencies.", "The cell's angles change too, so the axes' changes needn't add up to the volume's.", "Wavevectors q are in the reciprocal axes of the conventional cell.", "The values leave out spin–orbit coupling.", "The remaining notes are on the crystal's structure and ground state.", "The gap in r²SCAN is typically 20 to 30% too narrow, by our tests."], "caution": "Some of these results are doubtful; see the notes after them.", "values": {"highest_mode_slope_cm-1_per_GPa": -2.3, "highest_mode_gruneisen_parameter": -0.15, "least_gruneisen_parameter_of_modes_from_50_cm-1": null, "modes": [{"frequency_cm-1": 14, "symmetry": "Bg", "allowed_in": "Raman", "gruneisen_parameter": null, "slope_cm-1_per_GPa": null, "kinetic_energy_and_motion": "Nb 44%, O 29%, Sn 28%"}, {"frequency_cm-1": 63, "symmetry": "Bu", "allowed_in": "infrared", "gruneisen_parameter": 2.5, "slope_cm-1_per_GPa": 2.8, "kinetic_energy_and_motion": "Sn 52%, O 30%, Nb 19%; stretches Sn–O"}, {"frequency_cm-1": 75, "symmetry": "Bg", "allowed_in": "Raman", "gruneisen_parameter": 4.6, "slope_cm-1_per_GPa": 6.0, "kinetic_energy_and_motion": "Sn 95%"}, {"frequency_cm-1": 99, "symmetry": "Au", "allowed_in": "infrared", "gruneisen_parameter": null, "slope_cm-1_per_GPa": null, "kinetic_energy_and_motion": "O 94%; bends Nb₂O₇ groups"}, {"frequency_cm-1": 99, "symmetry": "Bg", "allowed_in": "Raman", "gruneisen_parameter": 5.8, "slope_cm-1_per_GPa": 10.0, "kinetic_energy_and_motion": "Sn 65%, O 18%, Nb 17%"}, {"frequency_cm-1": 121, "symmetry": "Ag", "allowed_in": "Raman", "gruneisen_parameter": -1.1, "slope_cm-1_per_GPa": -2.4, "kinetic_energy_and_motion": "O 83%, Nb 16%; turns Nb₂O₇ groups"}, {"frequency_cm-1": 135, "symmetry": "Au", "allowed_in": "infrared", "gruneisen_parameter": 0.1, "slope_cm-1_per_GPa": 0.3, "kinetic_energy_and_motion": "Nb 43%, Sn 41%, O 16%"}, {"frequency_cm-1": 154, "symmetry": "Bu", "allowed_in": "infrared", "gruneisen_parameter": 0.0, "slope_cm-1_per_GPa": 0.1, "kinetic_energy_and_motion": "Sn 49%, O 39%"}, {"frequency_cm-1": 164, "symmetry": "Bg", "allowed_in": "Raman", "gruneisen_parameter": 0.9, "slope_cm-1_per_GPa": 2.7, "kinetic_energy_and_motion": "O 86%; bends Nb₂O₇ groups"}, {"frequency_cm-1": 173, "symmetry": "Ag", "allowed_in": "Raman", "gruneisen_parameter": 0.68, "slope_cm-1_per_GPa": 2.0, "kinetic_energy_and_motion": "Sn 89%"}, {"frequency_cm-1": 185, "symmetry": "Au", "allowed_in": "infrared", "gruneisen_parameter": 2.14, "slope_cm-1_per_GPa": 6.9, "kinetic_energy_and_motion": "O 90%; bends Nb₂O₇ groups"}, {"frequency_cm-1": 204, "symmetry": "Bu", "allowed_in": "infrared", "gruneisen_parameter": -0.62, "slope_cm-1_per_GPa": -2.2, "kinetic_energy_and_motion": "O 87%; bends Nb₂O₇ groups"}, {"frequency_cm-1": 221, "symmetry": "Bu", "allowed_in": "infrared", "gruneisen_parameter": 0.13, "slope_cm-1_per_GPa": 0.5, "kinetic_energy_and_motion": "O 85%; bends Nb₂O₇ groups"}, {"frequency_cm-1": 221, "symmetry": "Ag", "allowed_in": "Raman", "gruneisen_parameter": -0.19, "slope_cm-1_per_GPa": -0.7, "kinetic_energy_and_motion": "Nb 65%, O 31%; bends Nb₂O₇ groups"}, {"frequency_cm-1": 290, "symmetry": "Ag", "allowed_in": "Raman", "gruneisen_parameter": 0.82, "slope_cm-1_per_GPa": 4.2, "kinetic_energy_and_motion": "O 59%, Nb 38%; bends Nb₂O₇ groups"}, {"frequency_cm-1": 290, "symmetry": "Bu", "allowed_in": "infrared", "gruneisen_parameter": 0.39, "slope_cm-1_per_GPa": 2.0, "kinetic_energy_and_motion": "O 67%, Nb 29%; bends Nb₂O₇ groups"}, {"frequency_cm-1": 314, "symmetry": "Au", "allowed_in": "infrared", "gruneisen_parameter": 0.55, "slope_cm-1_per_GPa": 3.0, "kinetic_energy_and_motion": "O 93%; bends Nb₂O₇ groups"}, {"frequency_cm-1": 331, "symmetry": "Bu", "allowed_in": "infrared", "gruneisen_parameter": 0.38, "slope_cm-1_per_GPa": 2.2, "kinetic_energy_and_motion": "O 92%; bends Nb₂O₇ groups"}, {"frequency_cm-1": 360, "symmetry": "Ag", "allowed_in": "Raman", "gruneisen_parameter": -0.03, "slope_cm-1_per_GPa": -0.2, "kinetic_energy_and_motion": "Nb 53%, O 44%; stretches Nb–O symmetrically"}, {"frequency_cm-1": 360, "symmetry": "Bg", "allowed_in": "Raman", "gruneisen_parameter": 1.06, "slope_cm-1_per_GPa": 6.7, "kinetic_energy_and_motion": "O 90%; turns Nb₂O₇ groups"}, {"frequency_cm-1": 431, "symmetry": "Bg", "allowed_in": "Raman", "gruneisen_parameter": 1.46, "slope_cm-1_per_GPa": 11.0, "kinetic_energy_and_motion": "O 99%; bends Nb₂O₇ groups"}, {"frequency_cm-1": 447, "symmetry": "Ag", "allowed_in": "Raman", "gruneisen_parameter": 0.85, "slope_cm-1_per_GPa": 6.6, "kinetic_energy_and_motion": "O 99%; bends Nb₂O₇ groups"}, {"frequency_cm-1": 460, "symmetry": "Au", "allowed_in": "infrared", "gruneisen_parameter": 0.76, "slope_cm-1_per_GPa": 6.1, "kinetic_energy_and_motion": "O 97%; bends Nb₂O₇ groups"}, {"frequency_cm-1": 550, "symmetry": "Bu", "allowed_in": "infrared", "gruneisen_parameter": 0.63, "slope_cm-1_per_GPa": 6.1, "kinetic_energy_and_motion": "O 81%, Nb 19%; stretches Nb–O antisymmetrically"}, {"frequency_cm-1": 612, "symmetry": "Bu", "allowed_in": "infrared", "gruneisen_parameter": -0.04, "slope_cm-1_per_GPa": -0.4, "kinetic_energy_and_motion": "O 79%, Nb 20%; stretches Nb–O antisymmetrically"}, {"frequency_cm-1": 626, "symmetry": "Ag", "allowed_in": "Raman", "gruneisen_parameter": 0.5, "slope_cm-1_per_GPa": 5.5, "kinetic_energy_and_motion": "O 87%; stretches Nb–O antisymmetrically"}, {"frequency_cm-1": 630, "symmetry": "Au", "allowed_in": "infrared", "gruneisen_parameter": -0.79, "slope_cm-1_per_GPa": -8.7, "kinetic_energy_and_motion": "O 90%; stretches Nb–O antisymmetrically"}, {"frequency_cm-1": 651, "symmetry": "Bg", "allowed_in": "Raman", "gruneisen_parameter": -0.44, "slope_cm-1_per_GPa": -5.1, "kinetic_energy_and_motion": "O 75%, Nb 24%; stretches Nb–O antisymmetrically"}, {"frequency_cm-1": 763, "symmetry": "Ag", "allowed_in": "Raman", "gruneisen_parameter": -0.32, "slope_cm-1_per_GPa": -4.3, "kinetic_energy_and_motion": "O 95%; stretches Nb–O symmetrically"}, {"frequency_cm-1": 832, "symmetry": "Bu", "allowed_in": "infrared", "gruneisen_parameter": -0.15, "slope_cm-1_per_GPa": -2.3, "kinetic_energy_and_motion": "O 98%; stretches Nb–O"}], "bulk_modulus_GPa": 57, "percent_change_of_axes_for_1_percent_of_volume": {"a": 0.02, "b": 0.83, "c": 0.16}}, "structure": {"cell": {"a": 8.043, "b": 7.209, "c": 5.433, "beta": 93.94}, "sites": [["Sn", "4g", 0, 0.2641, 0], ["Nb", "4i", 0.2417, 0, 0.5007], ["O", "2c", 0, 0, 0.5], ["O", "4i", 0.3871, 0, 0.7972], ["O", "8j", 0.1977, 0.3111, 0.7021]], "relaxed_in": "r²SCAN", "starting_structure": "a calculated one from the Alexandria database"}, "ground_state": {"method": "r²SCAN", "program": "dft", "energy_above_hull_meV_per_atom": 100, "magnetic_order": "none"}, "notes_on_the_results": {"notes": ["The line at 99 cm⁻¹ moves too unevenly on the two sides to have a single slope. Squeezing and stretching give Grüneisen parameters of 5.39 and 2.84. Any other figure for such a line is the mean of the two sides', and counts as no value.", "The line at 14 cm⁻¹ would turn imaginary within the range of volume, so its slope holds only close to the relaxed crystal.", "The lowest frequency is too near zero to tell whether the crystal would distort, since for such a vibration a real one under 20 cm⁻¹ can't be told from an imaginary one.", "Its harmonic spectrum, by frozen waves, has a mode of 37i cm⁻¹ at q = (1, 0, 1/2), so the crystal may distort at 0 K, and all of this is for the undistorted structure."]}, "run_times": {"this_property": ["r²SCAN relaxation in a fixed cell, 9 runs (11 atoms, 250 k-points): from 6 s (1 step) to 21 s (5 steps) on 16 vCPUs (AMD EPYC), summing to 2.0 min.", "r²SCAN DFPT Γ-point phonons with their ground state, 3 runs (11 atoms, 96 k-points): 13 to 27 s each on 16 vCPUs, summing to 60 s.", "Together these used 49 vCPU-minutes."]}}